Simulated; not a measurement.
{"formula": "Ca3PdSb2", "space_group": "Pnma", "property": "Bader charges", "method": {"name": "r²SCAN+rVV10, with Bader's analysis of the density", "program": "our DFT code", "known_error": "In our tests on over 100 crystals, our DFT code's and VASP's mean charges of an element differed by 0.01 e in the median, and by about 0.3 e at most, in perchlorates, where our DFT code's match a calculation with all the electrons."}, "notes": ["Sites are numbered by element in the order of the structure's list, and are given only where an element's atoms differ by 0.05 e or more.", "A Bader charge is not an oxidation state: in a salt it's usually smaller, and in an alloy it also counts how the atoms share the space.", "Our own script averages the atoms' charges, and gives any maximum of the density on a bond between two like atoms of a non-metal or metalloid to those atoms.", "The values leave out spin–orbit coupling.", "The remaining notes are on the crystal's structure and ground state.", "Without spin–orbit coupling, a narrow gap in r²SCAN+rVV10 of a compound of Sb, Te, Hg or Tl can be too wide as well as too narrow."], "caution": "The crystal's structure or ground state is in some doubt; see the notes after the results.", "structure": {"cell": {"a": 12.249, "b": 4.56, "c": 11.783}, "sites": [["Ca", "4c", 0.0517, 0.25, 0.1229], ["Ca", "4c", 0.2287, 0.25, 0.799], ["Ca", "4c", 0.3805, 0.25, 0.0512], ["Pd", "4c", 0.1238, 0.25, 0.3669], ["Sb", "4c", 0.3071, 0.25, 0.4982], ["Sb", "4c", 0.492, 0.25, 0.8082]], "relaxed_in": "r²SCAN+rVV10", "starting_structure": "a calculated one from the Alexandria database"}, "values": {"mean_charges_e": {"Ca": 1.39, "Pd": -1.0, "Sb": -1.58}, "charges_of_unlike_sites_e": {"Sb1": -1.73, "Sb2": -1.44}, "mean_basin_volumes_Å3": {"Ca": 15.4, "Pd": 27.2, "Sb": 45.6}}, "ground_state": {"method": "r²SCAN+rVV10", "program": "our DFT code", "energy_above_hull_meV_per_atom": 0, "magnetic_order": "none"}, "notes_on_the_results": {"notes": ["The remaining notes are on the crystal's structure and ground state.", "The ground state's band edges weren't searched for again with spin–orbit coupling, so its gap with that may be too wide."]}, "run_times": {"this_property": ["Our DFT code, r²SCAN+rVV10 single point with Bader charges (24 atoms, 72 k-points): 16 s on 16 vCPUs (AMD EPYC)."]}}